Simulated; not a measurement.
{"formula": "UCuPO", "space_group": "P4/nmm", "property": "a calculation that gave no result", "of": {"calculation": "harmonic phonons", "settings": {"functional": "r2SCAN", "listed": true, "wide": true}}, "method": {"name": "harmonic phonons, for the crystal as relaxed in r²SCAN", "program": "dft"}, "notes": ["The remaining notes are on the crystal's structure and ground state.", "A partly filled 5f shell has several states in r²SCAN, and a calculation can end in one that is up to 0.1 eV per atom above the lowest, with another gap and another ranking of the magnetic orders.", "The ground state's moments on uranium are the spins alone, without the orbital moments that spin–orbit coupling brings. The real moments on uranium, and their order, may be quite different, or they may vanish.", "r²SCAN puts the filled 5f levels of uranium too high and the empty ones too low, so the real gap may be much wider than r²SCAN's.", "With spin–orbit coupling a gap in r²SCAN is usually too narrow, so it needn't be nearer the real one than the gap without.", "r²SCAN can choose the wrong magnetic order, or give one to a crystal that really has none."], "structure": {"origin_choice": 2, "cell": {"a": 3.787, "c": 8.282}, "sites": [["U", "2c", 0.25, 0.25, 0.3355], ["Cu", "2a", 0.75, 0.25, 0], ["P", "2c", 0.25, 0.25, 0.8282], ["O", "2b", 0.75, 0.25, 0.5]], "relaxed_in": "r²SCAN", "starting_structure": "a measured one from the Crystallography Open Database"}, "ground_state": {"method": "r²SCAN", "program": "dft", "energy_above_hull_meV_per_atom": 0, "magnetic_order": "antiferromagnetic"}, "notes_on_the_results": {"notes": ["It was stopped before it finished."]}, "run_times": {"this_calculation": ["r²SCAN single point, 22 runs (spin-polarised): from 6.9 min (8 atoms, 1,024 k-points) to 71 min (16 atoms, 512 k-points) on 32 vCPUs, summing to 13 h.", "r²SCAN single point, 2 runs (spin-polarised): 98 s (8 atoms, 1,024 k-points) and 5.4 min (16 atoms, 512 k-points) on 16 vCPUs.", "r²SCAN single point, with its SCF unconverged, 37 runs (spin-polarised): from 19 min (16 atoms, 512 k-points) to 4.1 h (32 atoms, 256 k-points) on 16 vCPUs, summing to 43 h.", "Together these used 1111 vCPU-hours."]}}